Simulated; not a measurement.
{"formula": "Sc2Ta4In3C3", "space_group": "C2/c", "property": "electric field gradients and quadrupole couplings", "method": {"name": "r²SCAN", "program": "dft", "known_error": "In our tests on 74 crystals, 83 quadrupole couplings of various elements lay typically 10% from the measured ones, and within 25% four times in five, though small ones can be far off."}, "notes": ["The gradients are for atoms at rest. Vzz is the tensor's principal value of largest size. A coupling is the size of eQVzz/h, for the isotope's tabulated quadrupole moment Q (Stone, IAEA, INDC(NDS)-0833, 2021). A site's number counts its element's sites in the structure's order.", "Spin–orbit coupling is left out, which can move the gradients at and beside Ta and In. In our tests it moved some heavy elements' by next to nothing, and Bi's in Bi₂Se₃ by over half."], "caution": "Some of these results are doubtful; see the notes after them.", "values": {"sites": {"Sc": {"Vzz_1e21_V_per_m2": 1.49, "asymmetry": 0.59, "isotope": "45Sc", "quadrupole_coupling_size_MHz": 7.92, "highest_NQR_line_MHz": 1.64}, "Ta1": {"Vzz_1e21_V_per_m2": 13.1, "asymmetry": 0.41, "isotope": "181Ta", "quadrupole_coupling_size_MHz": 1004, "highest_NQR_line_MHz": 211}, "Ta2": {"Vzz_1e21_V_per_m2": 13.4, "asymmetry": 0.36, "isotope": "181Ta", "quadrupole_coupling_size_MHz": 1024, "highest_NQR_line_MHz": 217}, "In1": {"Vzz_1e21_V_per_m2": -22.5, "asymmetry": 0.17, "Vzz_axis": "at 42° to its shortest bond (to Sc)", "isotope": "115In", "quadrupole_coupling_size_MHz": 421, "highest_NQR_line_MHz": 70.0}, "In2": {"Vzz_1e21_V_per_m2": -23.0, "asymmetry": 0.21, "Vzz_axis": "at 40° to its shortest bond (to Sc)", "isotope": "115In", "quadrupole_coupling_size_MHz": 429, "highest_NQR_line_MHz": 71.2}, "C1": {"Vzz_1e21_V_per_m2": 0.96, "asymmetry": 0.06}, "C2": {"Vzz_1e21_V_per_m2": -0.56, "asymmetry": 0.47}}}, "structure": {"cell": {"a": 9.707, "b": 5.604, "c": 14.725, "beta": 102.8}, "sites": [["Sc", "8f", 0.048, 0.0793, 0.909], ["Ta", "8f", 0.1095, 0.4073, 0.0776], ["Ta", "8f", 0.2285, 0.4216, 0.4225], ["In", "4e", 0, 0.5585, 0.25], ["In", "8f", 0.1799, 0.0961, 0.2522], ["C", "4c", 0.25, 0.25, 0], ["C", "8f", 0.0858, 0.2571, 0.5]], "relaxed_in": "r²SCAN", "starting_structure": "a calculated one from the Open Quantum Materials Database"}, "ground_state": {"method": "r²SCAN", "program": "dft", "energy_above_hull_meV_per_atom": 24, "magnetic_order": "none"}, "notes_on_the_results": {"notes": ["By Löwdin's projections, In1's p orbital along the axis of Vzz holds 1.06 electrons, and the two across it 0.66 each on average; In2's p orbital along the axis of Vzz holds 1.05 electrons, and the two across it 0.66 each on average. These counts move charge from anions to cations, so they compare only between sites with like neighbours, and to about 0.03 electron. In our tests such counts followed large changes of a gradient, but not always those of about 10%.", "At Sc, Ta1, Ta2, C1 and C2, a coarser mesh of k-points may change the gradient by up to a quarter, or by 0.04 × 10²¹ V/m² where it is small."]}, "run_times": {"this_property": ["r²SCAN single point with electric field gradients, 2 runs (24 atoms): 31 s (243 k-points) and 60 s (540 k-points) on 16 vCPUs (Intel Xeon).", "r²SCAN single point (24 atoms, 243 k-points): 46 s on 16 vCPUs (Intel Xeon).", "Together these used 37 vCPU-minutes."]}}